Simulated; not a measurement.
{"formula": "In2MoSbO8", "space_group": "Cmmm", "property": "electronic permittivity and Born charges", "method": {"name": "HSE06 perturbation theory, with the ions held, on the structure from r²SCAN+U (U = 2.7 eV on Mo), in its magnetic order and averaged over that order's domains", "program": "dft", "known_error": "In our tests of HSE06 on 15 magnetic insulators, beside four in which it gave no value or didn't finish, the electronic permittivity was typically 6% from the measured one, and no crystal's mean error was much over 10%, except in two compounds of Eu, whose values were 20 and 51% too high, but no tested crystal had a moment on a 4d or 5d metal."}, "notes": ["The indices and the reflectance, at normal incidence, hold well below the gap and above the vibrations, and the polarisability is by Clausius and Mossotti's relation. A single permittivity is a mean over directions, and the single index and the reflectance follow from the mean electronic permittivity. The principal indices are listed lowest first, and the birefringence is their spread.", "Tensors have x along a and y in the plane of a and b, and a Born tensor is that of the atom at its site's listed position, with a row for each direction of the field. An element's sites are numbered in the structure's order.", "The structure's stability wasn't tested in HSE06.", "The values leave out spin–orbit coupling.", "The remaining notes are on the crystal's structure and ground state.", "The gap in r²SCAN+U may be too narrow, but a U on Mo or W can also open a gap in a crystal that is really a metal.", "r²SCAN+U can choose the wrong magnetic order, or give one to a crystal that really has none.", "A U can give moments to a compound with one d electron that really has none, as it does the metal SrVO₃, and VO₂, whose ions really pair."], "values": {"electronic_permittivity": 4.63, "refractive_index": 2.15, "principal_refractive_indices": [1.961, 2.209, 2.275], "birefringence": 0.314, "reflectance_below_the_gap": 0.134, "electronic_polarisability_Å3_per_formula_unit": 19.1, "electronic_permittivity_tensor": [[4.88, 0, 0], [0, 3.84, 0], [0, 0, 5.18]], "born_charges_e": [{"site": "In", "mean": 3.91, "tensor": [[4.28, 0, 0], [0, 4.02, 0], [0, 0, 3.44]]}, {"site": "Mo", "mean": 6.51, "tensor": [[8.23, 0, 0], [0, 4.1, 0], [0, 0, 7.2]]}, {"site": "Sb", "mean": 4.87, "tensor": [[4.84, 0, 0], [0, 3.15, 0], [0, 0, 6.61]]}, {"site": "O1", "mean": -2.78, "tensor": [[-5.24, 0, 0], [0, -1.21, 0], [0, 0, -1.89]]}, {"site": "O2", "mean": -2.19, "tensor": [[-2.94, 0, 0], [0, -1.28, 0], [0, 0, -2.36]]}, {"site": "O3", "mean": -2.31, "tensor": [[-1.32, 0, 0], [0, -2.58, 0.47], [0, 0.73, -3.05]]}]}, "structure": {"cell": {"a": 6.654, "b": 6.857, "c": 6.404}, "sites": [["In", "4k", 0, 0, 0.2505], ["Mo", "2b", 0.5, 0, 0], ["Sb", "2c", 0.5, 0, 0.5], ["O", "4g", 0.2155, 0, 0], ["O", "4h", 0.2077, 0, 0.5], ["O", "8n", 0, 0.3176, 0.2501]], "relaxed_in": "r²SCAN+U (U = 2.7 eV on Mo)", "starting_structure": "a calculated one from the Alexandria database"}, "ground_state": {"method": "r²SCAN+U", "program": "dft", "energy_above_hull_meV_per_atom": 6, "magnetic_order": "antiferromagnetic"}, "run_times": {"this_property": ["HSE06 single point (24 atoms, 16 k-points, spin-polarised): 1.8 min on 16 vCPUs (AMD EPYC).", "HSE06 DFPT permittivity and Born charges with their ground state (24 atoms, 16 k-points, further k-points of its own for the field's response, spin-polarised): 4.8 min on 32 vCPUs (AMD EPYC).", "Together these used 3.1 vCPU-hours."]}}